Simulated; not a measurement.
{"formula": "NiSb3(PO4)6", "space_group": "R3", "property": "magnetic ground state among collinear orders", "method": {"name": "r²SCAN+U (U = 2.4 eV on Ni)", "program": "dft", "known_error": "On oxides and halides with a U in our tests, it told rightly whether a magnet has a net moment or is an antiferromagnet in 158 of 184, missed measured ordered moments by 0.3 μB on average, and gave an order to 10 of 11 that really have none. Its competing phases and elements may have used one too. Put on one zero, their energies agreed within 0.13 meV per atom in nine of ten, but about one magnetic run in fifty ended in another state."}, "notes": ["The moments are spins alone, and a site's is that within a sphere whose radius is about 0.4 of its atom's shortest bond.", "A label such as O4 counts that element's sites, in the structure's order.", "The values with spin–orbit coupling rest on a further run, with no atom moved and the spins started along c. All the others leave it out.", "In our tests on oxides, the gap in r²SCAN with a U missed measured ones by 0.5 eV on average, and was about as often too wide as too narrow."], "caution": "Some of these results are doubtful; see the notes after them.", "values": {"magnetic_order": "ferromagnetic", "kind_of_order_is_decided_in_this_method": false, "net_moment_μB_per_formula_unit": 3.0, "magnetisation_T": 0.08, "site_moments_μB": {"Ni": 2.18, "O4": 0.08, "O7": 0.09}, "with_spin_orbit": {"sizes_of_spin_moments_μB": {"Ni": 2.17}, "net_spin_moment_μB_per_formula_unit": 2.99}, "without_it_on_the_same_k_points": {"sizes_of_spin_moments_μB": {"Ni": 2.18}, "net_spin_moment_μB_per_formula_unit": 3.0}, "list_of_orders": [{"order": "parallel spins", "energy_meV_per_magnetic_atom": 0}, {"order": "spins opposed in none of the Ni–Ni pairs at 8.27 Å and all at 8.81 Å", "energy_meV_per_magnetic_atom": 0.0}, {"order": "spins opposed in 2/3 of the Ni–Ni pairs at 8.27 Å and 1/3 at 8.81 Å", "energy_meV_per_magnetic_atom": 0.1}, {"order": "spins opposed in 2/3 of the Ni–Ni pairs at 8.27 Å and 2/3 at 8.81 Å", "energy_meV_per_magnetic_atom": 0.1}]}, "structure": {"cell": {"a": 8.273, "c": 22.217}, "sites": [["Ni", "3a", 0, 0, -0.0009], ["Sb", "3a", 0, 0, 0.2092], ["Sb", "3a", 0, 0, 0.4945], ["Sb", "3a", 0, 0, 0.7034], ["P", "9b", 0.0025, 0.7127, 0.6033], ["P", "9b", 0.004, 0.2848, 0.0994], ["O", "9b", 0.0001, 0.8028, 0.5426], ["O", "9b", 0.0334, 0.2027, 0.4418], ["O", "9b", 0.0835, 0.2213, 0.7537], ["O", "9b", 0.0855, 0.2201, 0.0515], ["O", "9b", 0.1429, 0.4612, 0.8279], ["O", "9b", 0.1647, 0.6969, 0.9301], ["O", "9b", 0.1968, 0.7565, 0.6176], ["O", "9b", 0.1976, 0.7532, 0.319]], "relaxed_in": "r²SCAN+U (U = 2.4 eV on Ni)", "starting_structure": "a calculated one from the Alexandria database"}, "ground_state": {"method": "r²SCAN+U", "program": "dft", "energy_above_hull_meV_per_atom": 13}, "notes_on_the_results": {"notes": ["By their coarse meshes of k-points, the list's energies can be several meV off.", "The magnetic order is undecided, since the lowest states are too close to rank with confidence. One of them has opposed spins and no net moment, and the values are for another. The spins lie 8.3 Å or more apart and hardly couple, so they would be paramagnetic at all but the lowest temperatures.", "This is the lowest state found from five collinear starts. The list's distances and energies, per Ni, are from rougher runs with fewer k-points, on the structure relaxed from parallel spins. With the full k-points, and relaxed only where that promised a gain, the best other state lies within 0.1 meV per Ni of it. The list leaves out the state without moments, which lies at +1164.", "The electrons with a U may settle in several states, and this is the lowest that a search found in this cell."]}}